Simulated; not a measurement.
{"title": "On SnF₄(001), one Sn atom takes 1 NMe₂ in exchange for the surface's halide", "sort": "ligand exchange", "process": "A model of a step in thermal atomic layer etching. Materials and reagents are varied systematically, so this pair needn't be a known or workable etch.", "surface": "SnF₄(001). The reacting atom is one of the top Sn atoms, chosen for its low coordination. It starts with 6 F as neighbours, of which 2 F are terminal.", "notation": "Each energy is that of its equation's right side less the left, so it's negative where energy is released. What isn't in square brackets is a gas. NMe₂ is dimethylamide.", "series": [{"series": "On fluorides and fluorinated surfaces, a metal atom takes 1 NMe₂ in exchange for the surface's halide", "what_changes": "the surface", "here": "SnF₄(001)"}, {"series": "On SnF₄(001), one Sn atom takes 1 of an anionic ligand in exchange for the surface's halide", "what_changes": "the ligand", "here": "NMe₂"}, {"series": "On SnF₄(001), one Sn atom takes one NMe₂ after another", "what_changes": "their number", "here": 1}], "method": {"slab": "The slab was cut from the crystal, at r²SCAN+rVV10's lattice, as a stoichiometric and nonpolar one whose ending the learned potential PET-MAD chose. Both its sides were relaxed in r²SCAN+rVV10 before its lowest atoms were held. For this record DFT relaxed all but the 40 held atoms of the slab's 150 (Sn₃₀F₁₂₀), in a periodic cell of 12.84 by 12.84 Å at 90° (1.65 nm²) that is 30 Å high.", "dft": "Plane-wave PAW DFT in our DFT code, with a cutoff of 570 eV (around which the plane waves fade out), the Γ point alone, Gaussian smearing of 0.02 eV and a dipole correction. Each gas is one molecule in a box, at the same cutoff. Structures were converged on r²SCAN+rVV10's own forces, to 0.03 eV/Å unless a doubt says otherwise, by our optimiser, in which a learned potential only chooses the next point. Each energy is then a single point with a search for lower electronic states, magnetic ones included. The values in HSE06-D3(BJ), rev-vdW-DF2, RPBE and ωB97M-V are such single points on r²SCAN+rVV10's structures, and not those methods' own minima or saddles. RPBE has no dispersion term, so can put a state that dispersion binds, as it does a large adsorbed molecule, far too high.", "search": "Each changed surface was searched with the potential PET-MAD-S 1.6, learned from r²SCAN without spin, with D3(BJ) added, in 144 to 480 relaxations from random starts, short hot dynamics, ligands placed anew and hops of anions. Only forms in which every ligand is whole and bonded to the reacting atom, and no other metal atom has moved by over 1.6 Å, were counted. Those counts include a deeper search, from new starts and with more moves of anions, for the surface without its Sn atom and 4 F. The vacancy was also searched without the limit on moves, which gained 0.1 eV at most. Molecules' shapes and spins were searched with the learned potential OrbMol-v2. DFT relaxed the lowest one or few of each, and its own lowest is given. A lower form may exist.", "crystal": "The bulk crystal is SnF₄ in the space group I4/mmm, relaxed in r²SCAN+rVV10, with a 6×6×7 mesh of k-points."}, "known_errors": ["This sort missed our check against the temperatures at which chlorosilanes and TiCl₄ begin to etch fluoride powders, which tests only an order. Over 17 cases, the energy of an atom's whole removal from one flat face in r²SCAN+rVV10 put 28 of 38 like pairs (74%) in the measured order, where the mark was 75% and chance gives 50%. Those cases rest on seven slabs, and no other ligand or sort of surface was tested.", "A search with twice the effort and another seed led DFT to a form of one of the changed surfaces over 0.1 eV lower in 11 of 46 repeated cases (by up to 1.33 eV). Those repeats were made without any deeper search. On halides, slabs with 1.5 to 2.1 times the atoms changed 12 cases' energies by 0.076 eV on average (2.1% of their mean size), and by at most 0.22. VASP, on the same structures and where it found the same total moments, changed 26 cases' energies by 0.035 eV on average (1.3% of their mean size), and by at most 0.18. A finer k-mesh changed 24 cases' energies by 0.007 eV on average (0.2% of their mean size), and by at most 0.08.", "With two or more ligands on the atom, one search alone can miss a far lower form. ", "Molecules and crystals passed our check of the changes between like cases, against measured or tabulated enthalpies, which include the vibrations that these energies lack. r²SCAN+rVV10's mean errors, with their shares of the enthalpies' mean size, were 0.17 eV (5%) for 19 sublimations of halides, 0.10 eV (9%) for 13 gaseous dimers and adducts, 0.31 eV (33%) for 9 gas reactions that each exchange two to four F for Cl (half of it from InF₃ alone) and 0.33 eV (35%) for 4 reactions that form gaseous acetylacetonates. In the first two groups its values mostly lie above the enthalpies. On r²SCAN+rVV10's structures the four shares were 4, 8, 50 and 52% in HSE06-D3(BJ); 11, 10, 39 and 46% in rev-vdW-DF2; 43, 42, 41 and 53% in RPBE; 4, 5, 35 and 24% in ωB97M-V.", "Energies are electronic ones, extrapolated to no smearing, with no zero-point, thermal or entropy terms and no spin–orbit coupling. They hold for this slab and coverage, and the slab's size wasn't varied for this case.", "These are differences between minima. No barrier was calculated, nor any decomposition of the ligands, and each gas is the one written molecule, though some would condense or form larger ones."], "values": [{"quantity": "energy to take up the last ligand from its acid", "definition": "[the starting surface] + HNMe₂ → [the surface with 1 NMe₂ on its Sn atom and 1 F fewer] + HF", "eV": {"r²SCAN+rVV10": 0.02, "HSE06-D3(BJ)": -0.05, "rev-vdW-DF2": -0.07, "RPBE": 0.44}, "agreement": "The 3 methods with dispersion lie on both sides of zero, and span 0.09 eV."}, {"quantity": "energy for the atom to leave with its ligands", "definition": "[the surface with 1 NMe₂ on its Sn atom and 1 F fewer] → [the surface without its Sn atom and 4 F] + SnF₃(NMe₂)", "eV": {"r²SCAN+rVV10": 4.88, "HSE06-D3(BJ)": 4.35, "rev-vdW-DF2": 3.61, "RPBE": 1.42}, "agreement": "The 3 methods with dispersion agree on the sign, and span 1.27 eV, or 26% of r²SCAN+rVV10's value. RPBE, without dispersion, has the same sign as r²SCAN+rVV10."}, {"quantity": "energy for the atom to leave as its plain halide", "definition": "[the starting surface] → [the surface without its Sn atom and 4 F] + SnF₄", "eV": {"r²SCAN+rVV10": 4.56, "HSE06-D3(BJ)": 4.04, "rev-vdW-DF2": 3.28, "RPBE": 1.47, "ωB97M-V": 4.3}, "agreement": "The 4 methods with dispersion agree on the sign, and span 1.28 eV, or 28% of r²SCAN+rVV10's value. RPBE, without dispersion, has the same sign as r²SCAN+rVV10."}, {"quantity": "energy of the whole removal from this site", "definition": "[the starting surface] + HNMe₂ → [the surface without its Sn atom and 4 F] + SnF₃(NMe₂) + HF", "eV": {"r²SCAN+rVV10": 4.89, "HSE06-D3(BJ)": 4.29, "rev-vdW-DF2": 3.53, "RPBE": 1.86, "ωB97M-V": 4.58}, "agreement": "The 4 methods with dispersion agree on the sign, and span 1.36 eV, or 28% of r²SCAN+rVV10's value. RPBE, without dispersion, has the same sign as r²SCAN+rVV10."}, {"quantity": "energy of the whole removal from the bulk crystal", "definition": "[one Sn atom's share of the bulk crystal] + HNMe₂ → SnF₃(NMe₂) + HF", "eV": {"r²SCAN+rVV10": 2.46, "HSE06-D3(BJ)": 1.99, "rev-vdW-DF2": 1.72, "RPBE": 0.69, "ωB97M-V": 2.25}, "agreement": "The 4 methods with dispersion agree on the sign, and span 0.74 eV, or 30% of r²SCAN+rVV10's value. RPBE, without dispersion, has the same sign as r²SCAN+rVV10."}, {"quantity": "energy to take up the last ligand from another reagent", "definition": "[the starting surface] + Ga(NMe₂)₃ → [the surface with 1 NMe₂ on its Sn atom and 1 F fewer] + GaF(NMe₂)₂", "eV": {"r²SCAN+rVV10": -0.72, "HSE06-D3(BJ)": -0.74, "rev-vdW-DF2": -0.77, "RPBE": -0.47}, "agreement": "The 3 methods with dispersion agree on the sign, and span 0.05 eV, or 7% of r²SCAN+rVV10's value. RPBE, without dispersion, has the same sign as r²SCAN+rVV10."}, {"quantity": "energy of the whole removal from this site by that reagent", "definition": "[the starting surface] + Ga(NMe₂)₃ → [the surface without its Sn atom and 4 F] + SnF₃(NMe₂) + GaF(NMe₂)₂", "eV": {"r²SCAN+rVV10": 4.16, "HSE06-D3(BJ)": 3.61, "rev-vdW-DF2": 2.84, "RPBE": 0.95, "ωB97M-V": 3.88}, "agreement": "The 4 methods with dispersion agree on the sign, and span 1.32 eV, or 32% of r²SCAN+rVV10's value. RPBE, without dispersion, has the same sign as r²SCAN+rVV10."}], "states": {"about": "All of these are r²SCAN+rVV10's, unless a key names another method. An atom's number is its place in the cell, and a bonded neighbour is any atom within about 1.3 times the sum of the covalent radii. A slab's gap and edges are those of the whole thin slab at its k-points, surface states and underside included, so they aren't the material's own. Where a molecule has no bound empty level, its LUMO is a state of its box. The dipole is the whole cell's, and is positive where its positive end is on top. Numbers differ from state to state. Positions are those of the reacting atom, its ligands and their bonded neighbours, or of the atoms around a vacancy, with the vacuum along +z.", "each": [{"state": "the starting surface", "formula": "Sn₃₀F₁₂₀", "bonded_neighbours_Å": {"Sn13": "F79 1.87, F80 1.89, F78 2.03, F83 2.03, F117 2.03, F92 2.03"}, "bonds_that_tie_it_to_the_surface_Å": {"Sn13": [2.03, 2.03, 2.03, 2.03]}, "bader_charges_e": {"Sn13": 2.87}, "gap_eV": {"r²SCAN+rVV10": 4.47, "HSE06-D3(BJ)": 5.94}, "band_edges_from_the_vacuum_eV": {"r²SCAN+rVV10": {"highest_filled": -11.32, "lowest_empty": -6.85}, "HSE06-D3(BJ)": {"highest_filled": -12.55, "lowest_empty": -6.61}}, "dipole_e_Å": 0.0, "positions_Å": "Sn13 6.42 0.00 15.54; F78 7.06 1.93 15.56; F79 6.42 0.00 17.41; F80 6.42 0.00 13.65; F83 8.35 -0.64 15.56; F92 5.78 -1.93 15.56; F117 4.49 0.64 15.56"}, {"state": "the surface with 1 NMe₂ on its Sn atom and 1 F fewer", "formula": "Sn₃₀C₂H₆NF₁₁₉", "other_starts_relaxed_by_dft_lie_higher_by_eV": [0.05, 0.14], "bonded_neighbours_Å": {"Sn13": "F79 1.90, F116 2.07, F78 2.07, F82 2.10, F91 2.10, N150 1.99"}, "bonds_that_tie_it_to_the_surface_Å": {"Sn13": [2.07, 2.07, 2.1, 2.1]}, "ligands'_bonds_to_metal_atoms_Å": ["NMe₂: N150–Sn13 1.99"], "rise_from_its_starting_place_Å": 0.13, "bader_charges_e": {"Sn13": 2.61, "N150": -1.16, "sum over the ligands": -0.28}, "gap_eV": {"r²SCAN+rVV10": 0.78, "HSE06-D3(BJ)": 1.7}, "band_edges_from_the_vacuum_eV": {"r²SCAN+rVV10": {"highest_filled": -6.95, "lowest_empty": -6.17}, "HSE06-D3(BJ)": {"highest_filled": -7.64, "lowest_empty": -5.94}}, "dipole_e_Å": 0.62, "positions_Å": "Sn13 6.41 0.02 15.67; F78 7.13 1.96 15.47; F79 6.43 -0.03 13.77; F82 8.39 -0.65 15.62; F91 5.76 -1.97 15.62; F116 4.43 0.60 15.47; N150 6.27 0.31 17.64; C151 7.54 0.49 18.34; C152 5.36 -0.60 18.35; H153 8.19 1.16 17.80; H154 8.07 -0.45 18.54; H155 7.30 0.97 19.30; H156 4.42 -0.71 17.80; H157 5.12 -0.13 19.30; H158 5.79 -1.59 18.54"}, {"state": "HNMe₂", "formula": "C₂H₇N", "bonded_neighbours_Å": {"H1": "N2 1.01"}, "bader_charges_e": {"H1": 0.34, "N2": -1.03}}, {"state": "HF", "formula": "HF", "bonded_neighbours_Å": {"H1": "F2 0.92"}, "bader_charges_e": {"H1": 0.72, "F2": -0.72}}, {"state": "the surface without its Sn atom and 4 F", "formula": "Sn₂₉F₁₁₆", "other_starts_relaxed_by_dft_lie_higher_by_eV": [0.0, 0.07, 0.16], "bonded_neighbours_Å": {"F82": "Sn4 1.90", "F78": "Sn21 1.90", "F77": "Sn10 1.86", "F79": "Sn20 1.90", "Sn21": "F113 1.88, F78 1.90, F114 1.92, F123 2.08, F112 2.10, F143 2.13", "Sn15": "F92 1.86, F93 1.88, F102 2.00, F124 2.01, F91 2.04", "Sn10": "F77 1.86, F70 1.88, F67 2.00, F68 2.01, F69 2.04", "Sn20": "F105 1.89, F79 1.90, F111 2.02, F75 2.03, F99 2.04, F110 2.04"}, "gap_eV": {"r²SCAN+rVV10": 3.42, "HSE06-D3(BJ)": 4.88}, "dipole_e_Å": 0.05, "positions_Å": "Sn10 7.72 16.62 15.20; Sn15 5.11 9.08 15.18; Sn20 5.14 15.41 11.73; Sn21 2.71 14.12 15.61; F77 7.22 15.30 16.40; F78 4.50 13.52 15.63; F79 5.30 15.49 13.62; F82 8.34 12.18 15.63"}, {"state": "SnF₃(NMe₂)", "formula": "SnC₂H₆NF₃", "bonded_neighbours_Å": {"Sn1": "F3 1.90, F4 1.90, F2 1.91, N5 1.99"}, "bader_charges_e": {"Sn1": 2.52, "F2": -0.71, "F3": -0.71, "F4": -0.71, "N5": -1.2}, "homo_lumo_gap_eV": {"r²SCAN+rVV10": 3.29, "HSE06-D3(BJ)": 4.34}, "positions_Å": "Sn1 8.19 8.92 9.55; F2 9.18 8.16 11.00; F3 6.38 8.58 10.01; F4 8.50 10.79 9.70; N5 8.53 8.33 7.68; C6 8.14 6.96 7.34; C7 9.80 8.73 7.08; H8 7.18 6.71 7.80; H9 8.88 6.21 7.62; H10 8.00 6.91 6.25; H11 10.05 9.75 7.36; H12 9.69 8.70 5.99; H13 10.63 8.07 7.35"}, {"state": "SnF₄", "formula": "SnF₄", "bonded_neighbours_Å": {"Sn1": "F5 1.88, F4 1.88, F2 1.88, F3 1.88"}, "bader_charges_e": {"Sn1": 2.72, "F5": -0.68}}, {"state": "Ga(NMe₂)₃", "formula": "GaC₆H₁₈N₃", "bonded_neighbours_Å": {"Ga1": "N11 1.81, N20 1.81, N2 1.81"}, "bader_charges_e": {"Ga1": 1.65, "N20": -1.27}}, {"state": "GaF(NMe₂)₂", "formula": "GaC₄H₁₂N₂F", "bonded_neighbours_Å": {"Ga1": "F2 1.76, N3 1.79, N12 1.79"}, "bader_charges_e": {"Ga1": 1.75, "F2": -0.75, "N12": -1.28}}]}, "run_times": ["r²SCAN+rVV10 relaxation in our DFT code, with the learned potential PET-MAD choosing the steps, 13 runs (145 to 158 atoms): 55 to 204 s each on 16 vCPUs (AMD EPYC, Intel Xeon).", "r²SCAN+rVV10 single point in our DFT code, with a search for lower electronic states, 13 runs (145 to 158 atoms): 74 to 311 s each on 16 vCPUs (AMD EPYC, AMD EPYC 9755, Intel Xeon).", "search for low forms with the learned potential PET-MAD and D3(BJ), 5 runs (145 to 158 atoms): 1,946 to 8,498 s each on 16 vCPUs (AMD EPYC, Intel Xeon).", "search for low forms with the learned potential PET-MAD and D3(BJ) (150 atoms): 3,029 s on 32 vCPUs (AMD EPYC).", "rev-vdW-DF2 single point in our DFT code, with a search for lower electronic states, 4 runs (145 to 158 atoms): 54 to 167 s each on 16 vCPUs (AMD EPYC, Intel Xeon 6975P-C).", "RPBE single point in our DFT code, with a search for lower electronic states, 4 runs (145 to 158 atoms): 41 to 156 s each on 16 vCPUs (AMD EPYC, Intel Xeon).", "HSE06-D3(BJ) single point in our DFT code, with a search for lower electronic states, 2 runs (145 to 150 atoms): 19 to 20 s each on one H200.", "ωB97M-V single point in our DFT code, with a search for lower electronic states, 2 runs (145 to 150 atoms): 34 to 40 s each on one H200.", "HSE06-D3(BJ) single point in our DFT code, with a search for lower electronic states, 2 runs (145 to 158 atoms): 393 to 587 s each on 16 vCPUs (AMD EPYC, Intel Xeon 6975P-C).", "search for a molecule's low forms with the learned potential OrbMol-v2, 6 runs (2 to 28 atoms): 13 to 105 s each on 8 vCPUs (AMD EPYC, Intel Xeon).", "r²SCAN+rVV10 relaxation of a molecule in our DFT code, with the learned potential OrbMol-v2 choosing the steps, 6 runs (2 to 28 atoms): 12 to 39 s each on 16 vCPUs (AMD EPYC).", "r²SCAN+rVV10 single point of a molecule in our DFT code, with a search for lower electronic states, 4 runs (2 to 13 atoms): 32 to 59 s each on 8 vCPUs (AMD EPYC, Intel Xeon).", "rev-vdW-DF2 single point of a molecule in our DFT code, with a search for lower electronic states, 4 runs (2 to 13 atoms): 18 to 116 s each on 8 vCPUs (AMD EPYC, Intel Xeon).", "RPBE single point of a molecule in our DFT code, with a search for lower electronic states, 4 runs (2 to 13 atoms): 9 to 68 s each on 8 vCPUs (AMD EPYC, Intel Xeon).", "HSE06-D3(BJ) single point of a molecule in our DFT code, with a search for lower electronic states, 2 runs (2 to 10 atoms): 19 to 29 s each on 8 vCPUs (AMD EPYC).", "ωB97M-V single point of a molecule in our DFT code, with a search for lower electronic states, 2 runs (2 to 10 atoms): 66 to 83 s each on 8 vCPUs (AMD EPYC).", "HSE06-D3(BJ) single point of a molecule in our DFT code, with a search for lower electronic states (13 atoms): 283 s on 16 vCPUs (Intel Xeon).", "ωB97M-V single point of a molecule in our DFT code, with a search for lower electronic states (13 atoms): 129 s on 16 vCPUs (Intel Xeon).", "HSE06-D3(BJ) single point of a molecule in our DFT code, with a search for lower electronic states, 3 runs (5 to 28 atoms): 10 to 15 s each on one H200.", "ωB97M-V single point of a molecule in our DFT code, with a search for lower electronic states, 3 runs (5 to 28 atoms): 13 to 29 s each on one H200.", "ωB97M-V single point in our DFT code, with a search for lower electronic states (145 atoms): 1,337 s on 16 vCPUs (AMD EPYC).", "r²SCAN+rVV10 single point of a molecule in our DFT code, with a search for lower electronic states, 2 runs (20 to 28 atoms): 36 to 44 s each on 16 vCPUs (AMD EPYC).", "rev-vdW-DF2 single point of a molecule in our DFT code, with a search for lower electronic states, 2 runs (20 to 28 atoms): 24 s each on 16 vCPUs (AMD EPYC).", "RPBE single point of a molecule in our DFT code, with a search for lower electronic states, 2 runs (20 to 28 atoms): 15 to 16 s each on 16 vCPUs (AMD EPYC).", "r²SCAN+rVV10 single point of the bulk crystal in our DFT code, with a search for lower electronic states (5 atoms): 7 s on 16 vCPUs (AMD EPYC).", "rev-vdW-DF2 single point of the bulk crystal in our DFT code, with a search for lower electronic states (5 atoms): 5 s on 16 vCPUs (AMD EPYC).", "RPBE single point of the bulk crystal in our DFT code, with a search for lower electronic states (5 atoms): 6 s on 16 vCPUs (AMD EPYC).", "HSE06-D3(BJ) single point of the bulk crystal in our DFT code, with a search for lower electronic states (5 atoms): 16 s on one H200.", "ωB97M-V single point of the bulk crystal in our DFT code, with a search for lower electronic states (5 atoms): 18 s on one H100."]}